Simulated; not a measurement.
{"formula": "ScCo4Ga8", "space_group": "I4/mmm", "property": "relaxed structure and formation energy", "method": {"name": "r²SCAN", "program": "dft", "known_error": "On magnetic metals in our tests, it missed measured formation enthalpies by 0.08 eV per atom and volumes by 2% on average. Its competing phases and elements may have used any of our builds. Put on one zero, their energies agreed within 0.13 meV per atom in nine of ten, but about one magnetic run in fifty ended in another state."}, "notes": ["A learned potential took the relaxation's first steps, and DFT finished it. No distortion of lower symmetry was looked for, except any that an order of spins or orbitals brings, so the crystal may be unstable against one.", "The hull is built from a list of measured and predicted phases of these elements, in the same method. Most of those were relaxed by a learned potential and then loosely by DFT, which in a few left the potential's cell as it was.", "In our tests the cohesive energies of 22 transition metals missed by 0.4 eV per atom on average, and a compound carries its elements' errors in proportion.", "The states at the Fermi level are averaged over about 0.1 eV.", "A label such as Ga1 counts that element's sites, in the structure's order.", "The formation energy is relative to hcp Sc (ferromagnetic in r²SCAN, unlike the real metal; the moments lower that metal by about 40 meV per Sc atom), ferromagnetic fcc Co (lower in r²SCAN than its usual form) and α-Ga.", "Our list of phases has no other structure of this formula, so none was compared.", "r²SCAN puts the magnetic metals Cr, Fe and Co too low in energy beside many of their compounds, so one that has been made can seem unstable, most of all where that element is among its competing phases. In our tests, the formation energies of CoSb, Co₂P, Zr₂Co, HfCo₂, FeGe, FeSi and Cr₃Si lay about 0.1 to 0.2 eV per atom above measured ones, but those of Pt's alloys with Cr or Fe (CrPt₃, FePt, FePt₃ and Fe₃Pt) lay about as far below."], "caution": "Some of these results are doubtful; see the notes after them.", "structure": {"cell": {"a": 8.339, "c": 5.127}, "sites": [["Sc", "2a", 0, 0, 0], ["Co", "8f", 0.25, 0.25, 0.25], ["Ga", "8i", 0.3344, 0, 0], ["Ga", "8j", 0.2756, 0.5, 0]], "relaxed_in": "r²SCAN", "before_relaxation": {"source": "a calculated one from the Alexandria database", "space_group": "I4/mmm", "cell": {"a": 8.418, "c": 5.168}, "sites": [["Sc", "2a", 0, 0, 0], ["Co", "8f", 0.25, 0.25, 0.25], ["Ga", "8i", 0.3332, 0, 0], ["Ga", "8j", 0.277, 0.5, 0]]}}, "values": {"formation_energy_eV_per_atom": -0.266, "energy_above_hull_meV_per_atom": 56, "cohesive_energy_eV_per_atom": 3.78, "band_gap_eV": 0.0, "states_at_fermi_level_per_eV_per_atom": 0.59, "unenhanced_sommerfeld_coefficient_mJ_per_K2_per_mol_of_atoms": 1.38, "density_g_per_cm3": 7.81, "volume_Å3_per_atom": 13.72, "magnetic_order": "antiferromagnetic", "kind_of_order_is_decided_in_this_method": true, "net_moment_μB_per_formula_unit": 0.0, "dimensions_of_bonding": 3, "is_polar": false, "nearest_neighbours_Å": {"Co–Ga": 2.46, "Sc–Ga": 2.79}, "neighbours": {"Sc": "12 Ga (4 at 2.79 and 8 at 3.17 Å) and 8 Co at 3.22 Å", "Co": "8 Ga (4 at 2.46 and 4 at 2.55 Å), 2 Co at 2.56 Å and 2 Sc at 3.22 Å [icosahedron]", "Ga1": "4 Co at 2.55 Å, 9 Ga (5 at 2.68 to 2.76 and 4 at 3.22 Å) and 1 Sc at 2.79 Å", "Ga2": "4 Co at 2.46 Å, 6 Ga (2 at 2.65, 2 at 2.68 and 2 at 2.72 Å) and 2 Sc at 3.17 Å [distorted icosahedron]"}, "lowest_mixture_of_other_formulas": [{"formula": "ScCoGa5", "space_group": "P4/mmm", "share_of_atoms": 0.538, "formation_energy_eV_per_atom": -0.436, "structure_is_from": "the Materials Project"}, {"formula": "CoGa", "space_group": "Pm-3m", "share_of_atoms": 0.462, "formation_energy_eV_per_atom": -0.189, "structure_is_from": "the Materials Project"}], "energy_above_that_mixture_meV_per_atom": 56}, "notes_on_the_results": {"notes": ["The relaxed crystal is itself among the listed phases, one from Alexandria.", "DFT often gives a metal weak moments that the real one lacks, so this one's may not be real."]}, "run_times": {"relaxation_and_ground_state": ["The learned potential PET-OMat, first guess at the structure, which DFT may not use (13 atoms): 10 s on 4 vCPUs (AMD EPYC).", "r²SCAN single point, 4 runs (13 atoms): from 11 s (256 k-points, spin-polarised, light settings) to 20 s (48 k-points, spin-polarised) on 4 vCPUs (AMD EPYC), summing to 59 s.", "r²SCAN single point, 10 runs (spin-polarised): from 16 s (13 atoms, 256 k-points, light settings) to 2.0 min (26 atoms, 128 k-points, light settings) on 16 vCPUs (AMD EPYC), summing to 7.5 min.", "r²SCAN relaxation, 5 runs: from 12 s (13 atoms, 256 k-points, 5 steps) to 42 s (13 atoms, 256 k-points, spin-polarised, 5 steps) on 16 vCPUs (AMD EPYC), summing to 2.5 min.", "r²SCAN single point with band energies (26 atoms, 250 k-points, bands at 74 k-points, spin-polarised): 69 s on 16 vCPUs (AMD EPYC).", "Together these used 3.1 vCPU-hours."]}}